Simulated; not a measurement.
{"formula": "Y2AuGa7", "space_group": "P4mm", "property": "Mössbauer parameters", "of": {"nucleus": "197Au"}, "method": {"name": "r²SCAN", "program": "dft", "known_error": "Those of linear gold(I) were 11 to 38% too small, and those of square-planar gold(III) up to 1.9 mm/s off, most of all where the measured one is near zero."}, "notes": ["Spin–orbit coupling is left out, which can move the gradients at and beside Au. In our tests it moved some heavy elements' by next to nothing, and Bi's in Bi₂Se₃ by over half.", "The line was fitted to shifts from −1.47 to +2.45 mm/s, so one outside that range may be further off."], "values": {"sites": {"Au": {"isomer_shift_mm_per_s": null, "quadrupole_splitting_mm_per_s": -0.44, "Vzz_1e21_V_per_m2": -4.11, "asymmetry": 0, "Vzz_axis": "along c (towards a neighbouring Ga)"}}}, "structure": {"cell": {"a": 4.234, "c": 10.689}, "sites": [["Y", "1a", 0, 0, 0], ["Y", "1b", 0.5, 0.5, 0.5058], ["Au", "1a", 0, 0, 0.3856], ["Ga", "1a", 0, 0, 0.6147], ["Ga", "1b", 0.5, 0.5, 0.109], ["Ga", "1b", 0.5, 0.5, 0.8852], ["Ga", "2c", 0.5, 0, 0.2481], ["Ga", "2c", 0.5, 0, 0.7512]], "relaxed_in": "r²SCAN", "starting_structure": "a guess, made by putting other elements into another crystal's structure, and relaxing or resizing it with learned potentials"}, "ground_state": {"method": "r²SCAN", "program": "dft", "energy_above_hull_meV_per_atom": 42, "magnetic_order": "none"}, "notes_on_the_results": {"notes": ["The parameters are for atoms at rest. Velocities are for the γ ray of 77.3 keV. The splitting has the sign of eQVzz, for the ground level's tabulated quadrupole moment Q of +547 mb (Stone, IAEA, INDC(NDS)-0833, 2021).", "At Au the isomer shift comes out as +3.74 mm/s.", "By Löwdin's projections in the DFT code, Au's d orbitals hold 9.52 electrons, and dxy + dx²−y² − (dxz + dyz)/2 − dz² is +0.01, with z along the axis of Vzz. These counts move charge from anions to cations, so they compare only between sites with like neighbours, and to about 0.03 electron. A positive imbalance makes Vzz more positive, but uneven p orbitals, which aren't counted, often outweigh it.", "The isomer shift is against a source in Pt, from the density at the nucleus by a straight line that is fitted to the measured shifts of 12 sites. It misses those by nearly a fifth of their range, so the shift isn't given as a value."]}, "run_times": {"this_property": ["r²SCAN single point with electric field gradients (10 atoms, 2,000 k-points): 88 s on 4 vCPUs (Intel Xeon).", "r²SCAN single point with electric field gradients on a coarser k-mesh as a check (10 atoms, 968 k-points): 58 s on 4 vCPUs (Intel Xeon).", "r²SCAN single point (10 atoms, 432 k-points): 37 s on 4 vCPUs (AMD EPYC).", "Together these used 12 vCPU-minutes."]}}